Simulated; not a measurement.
{"formula": "Ca2SiB2O7", "space_group": "P-42_1m", "property": "Bader charges", "method": {"name": "r²SCAN, with Bader's analysis of the density", "program": "our DFT code", "known_error": "In our tests on over 100 crystals, our DFT code's and VASP's mean charges of an element differed by 0.01 e in the median, and by about 0.3 e at most, in perchlorates, where our DFT code's match a calculation with all the electrons."}, "notes": ["A Bader charge is not an oxidation state: in a salt it's usually smaller, and in an alloy it also counts how the atoms share the space.", "Our own script averages the atoms' charges, and gives any maximum of the density on a bond between two like atoms of a non-metal or metalloid to those atoms.", "The remaining notes are on the crystal's structure and ground state.", "The gap in r²SCAN is typically 20 to 30% too narrow, by our tests."], "values": {"mean_charges_e": {"Ca": 1.62, "Si": 3.32, "B": 2.43, "O": -1.63}, "mean_basin_volumes_Å3": {"Ca": 11.1, "Si": 2.7, "B": 1.2, "O": 13.4}}, "structure": {"cell": {"a": 7.103, "c": 4.806}, "sites": [["Ca", "4e", 0.1604, 0.6604, 0.4895], ["Si", "2a", 0, 0, 0], ["B", "4e", 0.3671, 0.8671, 0.038], ["O", "2c", 0, 0.5, 0.8414], ["O", "4e", 0.3559, 0.8559, 0.7513], ["O", "8f", 0.0788, 0.1764, 0.8132]], "relaxed_in": "r²SCAN", "starting_structure": "a measured one from the Crystallography Open Database"}, "ground_state": {"method": "r²SCAN", "program": "our DFT code", "energy_above_hull_meV_per_atom": 0, "magnetic_order": "none"}, "run_times": {"this_property": ["Our DFT code, r²SCAN single point with Bader charges (24 atoms, 160 k-points): 57 s on 4 vCPUs (AMD EPYC)."]}}